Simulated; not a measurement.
{"formula": "CuMoO4", "space_group": "P-1", "property": "effective masses", "method": {"name": "r²SCAN without spin–orbit coupling or phonons, as the bare bands' conductivity masses, averaged over each edge's carriers at 300 K", "program": "The DFT code and BoltzTraP2 26.3.1", "known_error": "We have no test on magnets or on bands as narrow as its electrons' and holes', whose masses depend strongly on the functional, and whose real carriers often hop as small polarons."}, "notes": ["A carrier's mass is the harmonic mean over directions.", "The distance to the next band is the least at one k-point, among the states within 0.1 eV of the edge.", "The moments are held in their order, which a real crystal may have lost at 300 K. Another order, even of nearly the same energy, can halve or double a heavy mass.", "The remaining notes are on the crystal's structure and ground state.", "A crystal with this formula and space group has been made, but this one began from another, predicted structure, and needn't have the same arrangement of atoms.", "r²SCAN can choose the wrong magnetic order, or give one to a crystal that really has none."], "caution": "Some of these results are doubtful; see the notes after them.", "values": {"electron_mass_mₑ": 6.3, "electron_masses_by_direction_mₑ": {"at 25° from b": 2.6, "at 19° from a": 16, "at 6° from the normal to the ab plane": 33}, "electron_density_of_states_mass_mₑ": 13, "effective_density_of_conduction_states_at_300_K_per_cm3": 1.2e+21, "distance_to_the_next_conduction_band_of_its_spin_eV": 0.0, "hole_mass_mₑ": 4.6, "hole_masses_by_direction_mₑ": {"at 27° from b": 2.3, "at 44° from the normal to the ab plane": 5.8, "at 44° from c": 22}, "hole_density_of_states_mass_mₑ": 7.0, "effective_density_of_valence_states_at_300_K_per_cm3": 4.7e+20, "distance_to_the_next_valence_band_of_its_spin_eV": 0.06}, "structure": {"cell": {"a": 5.183, "b": 5.304, "c": 5.775, "alpha": 113.23, "beta": 92.8, "gamma": 96.07}, "sites": [["Cu", "2i", 0.2389, 0.0418, 0.1485], ["Mo", "2i", 0.2418, 0.4452, 0.7951], ["O", "2i", 0.0743, 0.7356, 0.2177], ["O", "2i", 0.159, 0.7697, 0.7995], ["O", "2i", 0.3414, 0.263, 0.4998], ["O", "2i", 0.4005, 0.306, 0.0285]], "relaxed_in": "r²SCAN", "starting_structure": "a calculated one from the Open Quantum Materials Database"}, "ground_state": {"method": "r²SCAN", "program": "dft", "energy_above_hull_meV_per_atom": 28, "magnetic_order": "antiferromagnetic"}, "notes_on_the_results": {"notes": ["The gap of these bands, 1.38 eV, is well under HSE06's, 3.43, but HSE06 can overstate the gaps of such compounds, so either may be the nearer.", "The magnetic cell is twice as large as the crystal's primitive cell. That folds the bands, so the next band can be the same one, brought from another wavevector.", "The remaining notes are on the crystal's structure and ground state.", "The crystal lies 28 meV per atom above another structure of this formula, a measured one (COD 1535336) in space group P-1 too but with its atoms arranged differently.", "Without a U, the gap in r²SCAN of a compound with moments on an open d shell can be several times too narrow."]}, "run_times": {"this_property": ["r²SCAN single point with band energies, 6 runs (24 atoms, 144 k-points, spin-polarised): from 21 s (bands at 2 k-points) to 76 s (bands at 320 k-points) on 16 vCPUs (AMD EPYC), summing to 5.5 min.", "BoltzTraP2, band interpolation and Boltzmann transport (24 atoms, 12 bands, 565 irreducible k-points): 10 s on 4 vCPUs (Intel Xeon).", "Together these used 89 vCPU-minutes."]}}